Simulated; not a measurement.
{"formula": "CoS2", "space_group": "Pa-3", "property": "the elastic constants, and the bulk, shear and Young's moduli", "method": {"name": "small strains, starting from the crystal as relaxed in LDA", "program": "our DFT code", "run_in": "LDA", "as_run": ["Our DFT code strained the relaxed crystal, in LDA."], "in_general": "The cell is strained slightly along each independent direction, its atoms are relaxed, and the elastic constants are read from the stresses, in the ground state's own method and magnetic order. The moduli are Hill's means for a dense polycrystal at 0 K. They say how a perfect crystal gives at first, and nothing of when it yields or breaks. Our DFT code, VASP or ABINIT gives the forces and stresses, and our own scripts fit the constants to them. Outside our DFT code they also relax the atoms, and they correct VASP's stress for its cutoff."}, "notes": ["Our DFT code strained the relaxed crystal, in LDA."], "values": {"bulk_modulus_in_GPa": 165, "shear_modulus_in_GPa": 104, "Young's_modulus_in_GPa": 258}, "structure": {"cell": {"a": 5.34}, "sites": [["Co", "4a", 0, 0, 0], ["S", "8c", 0.3789, 0.3789, 0.3789]], "relaxed_in": "LDA", "starting_structure": "a measured one from the Crystallography Open Database"}, "notes_on_the_results": {"notes": ["Elastic constants in GPa (atoms relaxed under strains of about 2%): C₁₁ = 352, C₁₂ = 71.7, C₄₄ = 85.0.", "A polycrystal, by Hill's mean: bulk modulus 165 GPa, shear modulus 104 GPa, Young's modulus 258 GPa, Poisson's ratio 0.24."]}, "run_times": {"this_calculation": ["Our DFT code, LDA relaxation in a fixed cell for the elastic constants, 2 runs (12 atoms, 13×13×13 k-mesh, 4 steps): 71 s to 1.7 min each on 16 vCPUs (AMD EPYC)."]}}